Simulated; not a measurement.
{"formula": "AgBiP2Se6", "space_group": "R-3", "property": "point defect", "of": {"defect": "Cl on Se's site", "site": ["Se", "18f", 0.0009, 0.3746, 0.6274]}, "method": {"name": "HSE06 supercell at one k-point, with the atoms held where r²SCAN+rVV10 left them after a search in PBEsol, and corrected for its size", "program": "VASP 6.6.1, with our DFT code for the band gap and the permittivities, and pydefect 0.10.1 for the correction", "known_error": "Twenty donors' levels were 0.13 eV from measured ones on average, but the eight deeper than 0.1 eV were 0.3 off and the worst 1.2."}, "notes": ["Only the nearest neighbours are listed, so longer bonds may be left out.", "The remaining notes are on the crystal's structure and ground state.", "r²SCAN+rVV10 puts Cu's and Ag's filled d levels too high, so such a compound's gap is typically 0.6 to 1.1 eV too narrow, and can close.", "With spin–orbit coupling a gap in r²SCAN+rVV10 is usually too narrow, so it needn't be nearer the real one than the gap without."], "caution": "Some of these results are doubtful; see the notes after them.", "values": {"host_band_gap_eV": 2.04}, "structure": {"cell": {"a": 6.665, "c": 40.044}, "sites": [["Ag", "6c", 0, 0, 0.0932], ["Bi", "6c", 0, 0, 0.4125], ["P", "6c", 0, 0, 0.2223], ["P", "6c", 0, 0, 0.2789], ["Se", "18f", 0.0009, 0.3746, 0.6274], ["Se", "18f", 0.0113, 0.6475, 0.8716]], "relaxed_in": "r²SCAN+rVV10", "starting_structure": "a measured one from the Crystallography Open Database"}, "ground_state": {"method": "r²SCAN+rVV10", "program": "our DFT code", "energy_above_hull_meV_per_atom": 0, "magnetic_order": "none"}, "notes_on_the_results": {"notes": ["Charges from +3 to −1 were calculated, in a supercell of 60 atoms whose images lie 11.5 Å apart. There, at one mean-value k-point, away from Γ, VASP relaxed 16 defect structures with PBEsol, and then, with r²SCAN+rVV10, the best at each charge that the defect held. A relaxation stops, often at its first step in the second functional, once it is predicted to gain under 4 meV more in the first or 8 meV in the second, and that gain is counted. One that runs out of steps may have up to 50 meV left. The size correction (after Kumagai and Oba) uses a static permittivity taken as 8 to 25 by axis. In our DFT code's perturbation theory with r²SCAN a polar vibration is too near zero in frequency to fix the permittivity, and that vibration is taken as real and very soft. Of two sites it is on the one that is lowest at a charge of +1, by 0.10 eV in PBEsol. Its other charges were started only there, and on another site its levels may differ.", "VASP then ran HSE06 on two of the defect's structures and on the perfect cell, with the atoms held. Those are the states that were stable in r²SCAN or might become so, and the hybrid hasn't tested any other charge. The valence-band top is the perfect cell's highest level, moved by r²SCAN's step from its k-point to the true top, and the gap of 2.0 eV is HSE06's by our DFT code. These values leave out spin–orbit coupling, which narrows the ground state's gap by 0.36 eV.", "As the Fermi level rises through the gap, the defect's charge seems to go from +1 to −1. (+1/−1) isn't settled: at a charge of 0, the search for a trapped hole found only one that has at most a quarter of its orbital on any one atom, and whose depth this method can't give. Such a carrier can still be a small polaron that one atom shares with its neighbours. By r²SCAN or r²SCAN+rVV10, with the self-interaction taken out, most that we examined had over two thirds of their orbital on seven atoms. Whatever that state's energy, the charges +1 and −1 cross 0.97 eV above the valence-band top and 1.08 eV below the conduction-band bottom, so the acceptor level is at least that deep. The charge of +1 may not be stable at all, since the state at a charge of 0 may lie lower.", "Counting from the valence-band top, the study from r²SCAN+rVV10's energies, in the same gap, has (+1/−1) unsettled at 0.83 eV.", "At a charge of +1, it has 1 P at 2.08 Å, where Se had 1 P at 2.19 Å, and lies 0.3 Å off the site. At a charge of −1, it has 1 Bi at 2.57 Å and 1 P at 3.06 Å, where Se had 1 P at 2.19 Å, and lies 0.9 Å off the site.", "The remaining notes are on the crystal's structure and ground state.", "The ground state's band edges weren't searched for again with spin–orbit coupling, so its gap with that may be too wide."]}, "run_times": {"this_property": ["Our DFT code, r²SCAN single point (20 atoms, 25 k-points): 11 s on 4 vCPUs (AMD EPYC).", "Our DFT code, r²SCAN single point (20 atoms, 98 k-points): 10 s on 16 vCPUs (AMD EPYC).", "Our DFT code, r²SCAN single point with band energies, 3 runs (20 atoms, 25 k-points): from 8 s (bands at 19 k-points) to 10 s (bands at 41 k-points) on 16 vCPUs (AMD EPYC), summing to 27 s.", "Our DFT code, r²SCAN single point with band energies (20 atoms, 49 k-points, bands at 4 k-points): 20 s on 4 vCPUs (AMD EPYC).", "Our DFT code, HSE06 single point with band energies (20 atoms, 25 k-points, bands at 3 k-points): 3.7 min on 16 vCPUs (AMD EPYC).", "Our DFT code, r²SCAN DFPT Γ-point phonons, permittivity and Born charges with their ground state (20 atoms, 32 k-points, further k-points of its own for the field's response): 3.4 min on 16 vCPUs (AMD EPYC).", "pydefect, finite-size charge corrections, 47 runs: 2 to 4 s each on 4 vCPUs, summing to 2.1 min.", "Its runs, timed or not, include those on the perfect crystal, and the semilocal search for the defect's structures."]}}